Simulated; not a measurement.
{"formula": "Cs2Mn3Se4", "space_group": "Ibam", "property": "effective masses", "method": {"name": "r²SCAN+rVV10 without spin–orbit coupling or phonons, as the bare bands' conductivity masses, averaged over each edge's carriers at 300 K", "program": "The DFT code and BoltzTraP2 26.3.1", "known_error": "We have no test on magnets or on bands as narrow as its electrons' and holes', whose masses depend strongly on the functional, and whose real carriers often hop as small polarons."}, "notes": ["A carrier's mass is the harmonic mean over directions.", "The distance to the next band is the least at one k-point, among the states within 0.1 eV of the edge.", "The moments are held in their order, which a real crystal may have lost at 300 K. Another order, even of nearly the same energy, can halve or double a heavy mass.", "Coordinates of k are in the reciprocal axes of the conventional cell.", "The remaining notes are on the crystal's structure and ground state.", "Without a U, the gap in r²SCAN+rVV10 of a compound with moments on an open d shell can be several times too narrow.", "r²SCAN+rVV10 can choose the wrong magnetic order, or give one to a crystal that really has none."], "caution": "Some of these results are doubtful; see the notes after them.", "values": {"electron_mass_mₑ": 3.4, "electron_masses_by_direction_mₑ": {"along a": 1.9, "along b": 5.1, "along c": 7.2}, "electron_density_of_states_mass_mₑ": 3.8, "effective_density_of_conduction_states_at_300_K_per_cm3": 1.9e+20, "conduction_bottom_at": "Γ", "distance_to_the_next_conduction_band_of_its_spin_eV": 0.02, "hole_mass_mₑ": 4.2, "hole_masses_by_direction_mₑ": {"along a": 2.3, "along b": 4.7, "along c": 14}, "hole_density_of_states_mass_mₑ": 8.2, "effective_density_of_valence_states_at_300_K_per_cm3": 5.8e+20, "valence_top_at": "zone-boundary point k = (0.5, 0, 0.5)", "distance_to_the_next_valence_band_of_its_spin_eV": 0.01}, "structure": {"cell": {"a": 6.028, "b": 11.869, "c": 14.532}, "sites": [["Cs", "8j", 0.2339, 0.3793, 0], ["Mn", "4a", 0, 0, 0.25], ["Mn", "8g", 0, 0.2599, 0.25], ["Se", "16k", 0.2301, 0.1312, 0.1508]], "relaxed_in": "r²SCAN+rVV10", "starting_structure": "a calculated one from the Materials Project"}, "ground_state": {"method": "r²SCAN+rVV10", "program": "dft", "energy_above_hull_meV_per_atom": 0, "magnetic_order": "antiferromagnetic"}, "notes_on_the_results": {"notes": ["The valence band comes within 0.02 eV of its top at Γ too.", "HSE06 puts the conduction bottom at zone-boundary point k = (0, 0, 1), so the electrons' masses may differ from these.", "HSE06 puts the valence top at Γ, so the holes' masses may differ from these."]}, "run_times": {"this_property": ["r²SCAN+rVV10 single point with band energies, 5 runs (18 atoms, 80 k-points, spin-polarised): from 46 s (bands at 30 k-points) to 8.0 min (bands at 320 k-points) on 16 vCPUs (AMD EPYC), summing to 22 min.", "BoltzTraP2, band interpolation and Boltzmann transport (18 atoms, 16 bands, 447 irreducible k-points): 5 s on 4 vCPUs (AMD EPYC).", "Together these used 5.7 vCPU-hours."]}}